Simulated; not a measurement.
{"material": "amorphous Ti₆₅P₁₈Al₁₇", "nominal_atomic_percent": {"Al": 17.0, "P": 18.0, "Ti": 65.0}, "how_its_cells_were_made": "The learned potential PET-MAD-S 1.6 cooled 6 melts of about 100 atoms (starting temperature 2000 to 2500 K) at 22 to 27 K/ps, with its pressure corrected to DFT's, to 45% of their starting temperature, and then to 300 K in a few ps. VASP, in r²SCAN at one k-point, without spin, then relaxed each glass's atoms and volume at 0 K. So fast a quench leaves more disorder than a real glass has, and the composition may really crystallise or unmix.", "cell": "Number 3 of 6. One cell's values scatter about the glass's.", "atoms_in_the_cell": {"Al": 17, "P": 17, "Ti": 64}, "structure": {"method": "A learned potential's quench, relaxed in r²SCAN by VASP.", "cubic_cell_side_angstrom": 11.616, "positions_angstrom": {"Al": [[2.45, 5.36, 1.53], [10.47, 9.43, 8.91], [10.62, 1.86, 10.34], [5.57, 11.29, 7.48], [9.09, 5.19, 2.68], [7.69, 6.1, 8.96], [3.24, 6.67, 6.98], [8.54, 10.72, 7.21], [6.86, 1.55, 9.21], [5.8, 4.13, 9.68], [0.26, 1.98, 3.68], [8.35, 10.87, 9.85], [7.15, 5.94, 11.55], [9.96, 3.36, 0.72], [8.5, 8.08, 7.23], [1.86, 5.98, 4.23], [0.28, 1.67, 1.09]], "P": [[2.64, 1.03, 4.1], [6.09, 11.2, 4.29], [3.45, 9.3, 3.06], [3.12, 2.91, 11.08], [6.13, 11.07, 0.84], [10.94, 6.71, 1.52], [5.33, 2.71, 2.33], [5.25, 1.98, 6.87], [4.17, 8.96, 9.93], [10.23, 6.63, 6.12], [0.78, 6.01, 9.8], [1.84, 10.11, 6.97], [5.93, 5.44, 5.04], [11.18, 9.9, 4.03], [1.38, 9.71, 0.32], [8.99, 2.86, 5.77], [2.03, 3.31, 7.52]], "Ti": [[8.04, 6.83, 4.8], [9.43, 4.67, 7.37], [3.82, 9.85, 0.64], [2.09, 10.41, 9.6], [10.11, 0.08, 2.46], [0.21, 4.44, 2.42], [8.52, 3.63, 9.96], [5.38, 1.81, 0.03], [2.1, 3.34, 4.97], [2.83, 0.96, 6.88], [5.18, 11.15, 10.14], [6.89, 3.78, 7.15], [7.37, 3.54, 1.15], [8.63, 9.76, 3.92], [2.65, 7.31, 11.06], [11.53, 2.39, 6.44], [2.91, 4.79, 9.31], [4.25, 4.64, 3.43], [4.19, 4.22, 6.46], [7.13, 3.61, 4.07], [1.64, 7.84, 2.05], [4.52, 7.53, 4.66], [1.47, 1.77, 9.45], [6.03, 9.29, 2.74], [10.01, 5.67, 11.11], [11.45, 3.86, 8.84], [7.19, 0.94, 2.61], [11.01, 11.01, 11.17], [4.35, 0.19, 2.46], [9.3, 1.77, 8.04], [11.45, 8.0, 10.98], [8.46, 10.18, 0.98], [2.5, 0.53, 11.61], [6.53, 8.94, 8.8], [10.85, 9.2, 1.74], [8.48, 7.71, 1.73], [4.71, 4.68, 0.43], [2.81, 2.58, 2.03], [1.43, 8.02, 8.39], [6.51, 9.31, 5.88], [8.68, 8.15, 10.56], [1.73, 8.66, 4.89], [3.8, 10.6, 5.11], [10.42, 6.81, 8.62], [4.33, 7.22, 1.74], [8.34, 1.2, 0.07], [9.94, 0.41, 5.32], [9.35, 2.53, 3.22], [4.82, 1.92, 4.55], [10.69, 4.52, 4.82], [11.0, 9.02, 6.33], [5.98, 6.84, 7.02], [4.13, 9.1, 7.41], [0.87, 11.54, 5.28], [7.31, 1.09, 5.75], [6.44, 6.21, 2.62], [0.93, 4.03, 11.38], [4.97, 6.7, 9.6], [11.54, 11.6, 7.88], [0.79, 5.6, 6.85], [10.91, 7.28, 3.89], [6.18, 8.54, 11.61], [4.19, 1.99, 9.04], [1.51, 10.98, 2.53]]}}, "density": {"method": "The volume that VASP's r²SCAN gave after the learned potential's quench.", "known_error": "Against 31 measured amorphous metals it was 3% high on average, and its root-mean-square error in a change was 9%.", "g_per_cm3": 4.29}, "resistivity": {"method": "Calculated by the Kubo–Greenwood formula, in r²SCAN without spin, by our plane-wave PAW DFT code, at 500 eV on a shifted 3×3×3 mesh. The formula's delta function is broadened to a half-width of 0.1 eV at 1/e of its height. The conductivity is averaged over the axes. The structure is VASP's relaxed one, with no thermal motion, so the temperature enters only by the Fermi function. Spin–orbit coupling, localisation beyond the cell, and a real sample's impurities, voids and surfaces are left out.", "known_error": "It narrowly missed our bar on 93 measured amorphous metals with under 40% of Mn, Fe and Co. It was about 10% low on average, and the root-mean-square error of the logarithm was 26% (32% among films), against 53% for one constant. By a split made afterwards, the 71 that are based on transition metals give 21% against 28%, with 83% of clearly different pairs in the right order, where our bar is 85%. All ten that measure over 300 µΩ cm came out at 0.4 to 0.7 of that. Only one of the 93 held nitrogen, and none was a boride or phosphide of an early transition metal.", "cautions": ["Some of these results are doubtful; see the notes after them."], "at_300_k_microohm_cm": 226.0, "at_other_broadenings_microohm_cm": {"0.05 eV": 244.0, "0.2 eV": 206.0, "0.4 eV": 193.0}, "notes_on_the_results": {"cautions": ["In this cell, the program found no broadening at which the conductivity is level at 300 K.", "The ten checked alloys that were calculated at over 200 µΩ cm came out at 0.5 to 1.4 of their measured values, and mostly too low."]}}, "density_of_states": {"method": "Our sums over the same levels, in r²SCAN without spin, by our plane-wave PAW DFT code, each broadened by exp(−x²/s²) with s = 0.15 eV, and counting both spins.", "known_error": "It wasn't checked against measurements. A measured Sommerfeld coefficient is larger than the bare one, by the electrons' coupling to vibrations and spins.", "at_the_fermi_level_per_ev_and_atom": 0.83}, "run_times": ["r²SCAN ground state and Kubo–Greenwood sums in our DFT code (98 atoms): 198 s on 16 vCPUs (AMD EPYC)."]}